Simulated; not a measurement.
{"formula": "La4Rh7Bi6", "space_group": "Im-3m", "property": "orbital make-up of the electronic states", "method": {"name": "r²SCAN, with Löwdin's projections of the states", "program": "our DFT code", "known_error": "In our tests on 61 crystals, our DFT code and VASP agreed within 0.05 eV on a centre and 1 point on a share nine times in ten, but another choice of orbitals often changes a share by 10 to 60% of itself, and typically moves a centre by 0.1 eV, or by 0.3 for an early metal's d and 0.7 for a metal's p."}, "notes": ["Our DFT code projects the states on free atoms' orbitals, made orthogonal by Löwdin's method, and our own script averages over energy, so counts and shares are approximate.", "A shell's centre is the mean energy of the middle 80% of its filled states, over all its element's atoms, and its marks are the means around their 10% and 90% points. Its count includes its share of the bonds, so a formally empty shell has one too.", "Energies are from the Fermi level, and states are counted down to −12 eV, or −17 for La 5d, Bi 6s and Bi 6p. A shell may have gaps between its marks, so its centre is a mean and needn't be a level. Weight in a distant band can pull a mark far out, and the centre too.", "Densities of states are of both spins, and are converged to about 5%, except beside narrow peaks and in dips. Those at the Fermi level are averaged over about 0.1 eV, so beside a steep edge they take in its tail.", "The rest of the states lies in shells that aren't named, such as most elements' outer s, or in no orbital, as between the atoms. Most metals' empty p shells aren't projected on, so their neighbours' counts and shares take in part of that weight.", "The d shell of La is wide enough to take in part of the neighbours' states, so its weight in the filled states and at the Fermi level can be too high.", "The f shell of La is empty in the free atom, so its count is mixed in from other states, and its weight in the filled states and at the Fermi level depends much on the projection.", "These states are calculated without spin–orbit coupling, which would split Bi 6p."], "values": {"filled_shells": {"La 5d": {"electrons_per_atom": 2.2, "centre_eV": -2.82, "lower_mark_eV": null, "upper_mark_eV": -0.6}, "La 4f": {"electrons_per_atom": 0.2, "centre_eV": -2.13, "lower_mark_eV": -3.9, "upper_mark_eV": -0.7}, "Rh 4d": {"electrons_per_atom": 8.4, "centre_eV": -2.33, "lower_mark_eV": -3.9, "upper_mark_eV": -1.1}, "Bi 6s": {"electrons_per_atom": 1.6, "centre_eV": -11.54, "lower_mark_eV": -12.3, "upper_mark_eV": -8.2}, "Bi 6p": {"electrons_per_atom": 3.2, "centre_eV": -3.46, "lower_mark_eV": -5.1, "upper_mark_eV": -1.1}}, "states_at_the_fermi_level_per_eV_per_atom": 0.61, "mean_states_per_eV_per_atom_in_ranges_from_the_fermi_level": {"−1.5 to 0 eV": 0.57, "−0.3 to 0 eV": 0.49, "0 to 0.3 eV": 0.6, "0 to 1.5 eV": 0.56}, "shares_at_the_fermi_level_percent": {"Rh 4d": 54, "Bi 6p": 20, "La 5d": 18, "Bi 6s": 2, "La 4f": 1, "the rest": 4}, "states_at_the_fermi_level_per_eV_per_atom_of_its_element": {"La 5d": 0.47, "La 4f": 0.037, "Rh 4d": 0.81, "Bi 6s": 0.041, "Bi 6p": 0.34}}, "structure": {"cell": {"a": 9.157}, "sites": [["La", "8c", 0.25, 0.25, 0.25], ["Rh", "2a", 0, 0, 0], ["Rh", "12d", 0.25, 0, 0.5], ["Bi", "12e", 0.3199, 0, 0]], "relaxed_in": "r²SCAN", "starting_structure": "a calculated one from the Alexandria database"}, "ground_state": {"method": "r²SCAN", "program": "our DFT code", "energy_above_hull_meV_per_atom": 16, "magnetic_order": "none"}, "notes_on_the_results": {"notes": ["Part of La 5d lies far down, among the s bands, which pull its lower mark down to −7.7 eV, so that isn't given as a value.", "Within 1.5 eV of the Fermi level the density of states, per eV and atom and averaged over about 0.1 eV, is highest (1.24) at the lower end of that range. Within 1.5 eV of the Fermi level it is lowest (0.38) at +1.25 eV."]}, "run_times": {"this_property": ["Our DFT code, r²SCAN single point with density of states (17 atoms, 6×6×6 k-mesh, 10×10×10 k-mesh for the density of states): 24 s on 16 vCPUs (AMD EPYC)."]}}